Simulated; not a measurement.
{"material": "amorphous La₃₈Nb₃₄Hf₂₈ oxide", "family": "amorphous high-κ oxides", "design": {"base": "Hf", "second": "La", "second_percent": 38, "third": "Nb", "third_percent": 34, "fourth": null, "fourth_percent": 0, "nitrogen": 0}, "nominal_atomic_percent": {"Hf": 9.4, "La": 12.75, "Nb": 11.41, "O": 66.44}, "method": "One cell of this glass, which learned potentials quenched from the melt and DFT then relaxed. One cell's values scatter about the glass's. Springs kept the hot anions from pairing. So fast a quench leaves more disorder than a real glass has, and the composition may really crystallise or unmix. VASP then calculated the cells in r²SCAN+rVV10 at one k-point, without spin. A learned potential proposes how the ions follow a strain or a field, and directions in which it slides are pinned. That can leave one cell's modulus a fifth too high. The moduli are Voigt's averages, an upper bound. Neighbours are counted within 1.32 times the cation's usual distance to its three nearest anions, and their means are over the cations. The mean bond length averages each kind of bond's median. The formation energy is from the elements' crystals and molecules, with no correction. The electrons' responses are plain r²SCAN's. The spectrum is of independent electrons on a finer mesh, with the empty bands raised by HSE06's shift. Tauc's line is fitted where α is 30,000 to 200,000 per cm, and no gap is given where it ends well below the cells' lowest transitions. The index is at 633 nm, from ε∞ in a finite field, with that spectrum's dispersion.", "check_against_measurements": {"summary": "Against measurements on dense films and bulk glasses of oxides and oxynitrides, this method's mean error, and its root-mean-square error in a change, were: density 1% low and 5% (45 cases); Young's modulus 18% low and 21% (29 cases); index 1% high and 3% (34 cases); dielectric constant κ 3% low and 37% (76 cases); Tauc gap 13% low and 23% (31 cases, and 1 with no value). Over amorphous materials of all sorts, they were 1% high and 2% for 50 bond lengths, and 1% high and 13% for 53 coordination numbers. No formation energy or thermal conductivity was compared.", "properties": {"density": {"bar": "met", "least_change_taken_as_resolved": "12%"}, "Young's modulus": {"bar": "missed, with an error in a change of 21% (23% among films), against a bar of 11% and 64% for predicting no change", "least_change_taken_as_resolved": "26%"}, "refractive index": {"bar": "missed, with an error in a change of 4.1% among films, against a bar of 3.5% and 19% for predicting no change", "least_change_taken_as_resolved": "7%"}, "dielectric constant κ": {"bar": "missed, with an error in a change of 37% (45% among films), against a bar of 15% and 90% for predicting no change", "least_change_taken_as_resolved": "57%"}, "Tauc gap": {"bar": "missed, with an error in a change of 23%, against a bar of 9% and 39% for predicting no change", "least_change_taken_as_resolved": "26%"}, "mean bond length": {"bar": "missed, with an error in a change of 2.7% among films, against a bar of 2% and 22% for predicting no change", "least_change_taken_as_resolved": "4%"}, "mean coordination number": {"bar": "missed, with an error in a change of 13% (15% among films), against a bar of 10% and 69% for predicting no change", "least_change_taken_as_resolved": "17%"}}}, "known_limit": "In the comparison with measurements, five of nine films with much La or Zr had a calculated κ of 1.6 to 1.8 times the measured one, though two of LaLuO₃ had a third too little. So a rise in κ that comes from adding either may not be real.", "atoms_in_the_cell": {"Hf": 10, "La": 13, "Nb": 11, "O": 67}, "density_g_per_cm3": 6.66, "youngs_modulus_gpa": 93.16, "mean_coordination": 6.676, "mean_bond_length_angstrom": 2.258, "formation_energy_ev_per_atom": -3.488, "bulk_modulus_gpa": 87.951, "shear_modulus_gpa": 35.195, "failures": [], "structure_from_the_learned_potential": {"cubic_cell_side_angstrom": 11.327, "positions_angstrom": {"Hf": [[11.165, 11.088, 1.95], [5.457, 4.657, 2.401], [3.067, 10.809, 1.199], [10.262, 7.98, 2.315], [4.35, 3.335, 7.438], [3.559, 9.374, 6.812], [5.109, 6.454, 5.124], [5.395, 1.454, 2.334], [7.415, 8.752, 6.969], [0.009, 1.001, 10.303]], "La": [[9.117, 5.459, 11.084], [6.535, 2.599, 10.263], [5.449, 6.395, 10.695], [2.79, 3.429, 0.446], [0.601, 3.921, 7.86], [2.553, 3.333, 4.497], [1.026, 8.719, 10.627], [8.829, 2.424, 1.957], [1.204, 7.105, 5.343], [6.974, 2.747, 5.493], [9.646, 5.072, 4.621], [8.082, 10.176, 0.349], [9.063, 11.253, 4.564]], "Nb": [[3.253, 7.272, 2.196], [6.912, 5.403, 7.66], [3.051, 6.487, 8.328], [2.72, 1.011, 8.817], [0.359, 5.135, 1.719], [7.164, 7.27, 2.529], [9.791, 0.267, 7.746], [10.164, 7.035, 8.037], [5.874, 10.003, 3.901], [1.116, 11.071, 4.733], [5.233, 10.16, 9.516]], "O": [[2.279, 1.017, 5.046], [8.737, 7.245, 3.566], [9.066, 11.304, 2.204], [7.109, 5.722, 1.274], [6.739, 1.168, 0.936], [4.228, 2.273, 9.268], [4.656, 10.776, 2.541], [5.052, 6.868, 1.719], [5.515, 4.788, 6.22], [3.75, 1.326, 1.005], [7.191, 5.239, 9.587], [11.131, 0.825, 3.766], [4.588, 10.002, 5.236], [8.53, 7.791, 1.087], [6.564, 0.548, 3.928], [2.638, 7.989, 3.717], [1.327, 3.721, 2.539], [3.135, 8.406, 8.675], [7.394, 9.654, 5.18], [1.771, 10.758, 2.851], [10.8, 9.523, 3.561], [10.965, 11.32, 6.239], [2.361, 2.159, 7.428], [1.677, 2.184, 10.095], [6.603, 3.078, 2.889], [8.938, 2.808, 4.34], [10.727, 1.893, 8.491], [3.899, 11.038, 7.962], [1.778, 9.579, 5.905], [8.266, 4.681, 6.607], [5.686, 9.254, 7.779], [1.236, 11.151, 9.034], [0.386, 4.434, 0.03], [5.055, 4.201, 0.383], [6.619, 5.684, 3.779], [5.03, 6.124, 8.394], [9.691, 11.232, 9.731], [8.48, 3.311, 11.18], [6.53, 0.066, 9.721], [3.612, 7.346, 6.289], [11.234, 6.956, 0.803], [6.718, 6.973, 6.323], [9.862, 4.69, 2.109], [2.912, 4.741, 7.284], [3.726, 10.742, 10.513], [0.055, 6.512, 3.355], [6.345, 3.392, 7.986], [5.676, 8.005, 3.922], [3.935, 5.502, 3.748], [10.53, 9.486, 0.859], [10.3, 7.108, 6.175], [9.016, 9.819, 7.471], [2.337, 5.868, 1.471], [2.983, 5.9, 10.058], [10.784, 1.455, 0.83], [10.237, 5.366, 8.838], [8.248, 7.213, 8.215], [5.993, 8.862, 10.599], [4.109, 3.091, 2.726], [8.428, 1.087, 6.847], [1.21, 10.992, 0.305], [2.921, 8.688, 0.956], [4.562, 2.438, 5.753], [10.705, 8.337, 9.192], [0.497, 4.526, 5.624], [6.913, 9.278, 2.312], [1.144, 6.577, 7.828]]}}, "structure_relaxed_by_dft": {"cubic_cell_side_angstrom": 11.233, "positions_angstrom": {"Hf": [[11.165, 11.121, 1.948], [5.285, 4.659, 2.384], [3.098, 10.668, 1.095], [10.234, 7.944, 2.436], [4.169, 3.642, 7.392], [3.584, 9.387, 6.712], [5.05, 6.5, 5.049], [5.301, 1.491, 2.272], [7.513, 8.706, 6.803], [0.048, 0.969, 10.217]], "La": [[9.095, 5.561, 10.919], [6.474, 2.658, 10.093], [5.385, 6.421, 10.611], [2.713, 3.408, 0.376], [0.382, 3.734, 7.837], [2.187, 2.739, 4.46], [0.889, 8.54, 10.582], [8.664, 2.483, 1.825], [1.326, 6.739, 5.388], [6.689, 2.723, 5.418], [9.514, 5.005, 4.607], [8.152, 10.035, 0.296], [9.092, 0.236, 4.533]], "Nb": [[3.16, 7.185, 2.215], [6.86, 5.394, 7.557], [2.962, 6.622, 8.363], [2.731, 1.083, 8.621], [0.321, 5.064, 1.749], [7.13, 7.194, 2.485], [9.838, 11.205, 7.724], [10.102, 7.123, 8.021], [5.942, 9.968, 3.801], [1.156, 10.595, 4.673], [5.296, 10.089, 9.383]], "O": [[2.505, 0.457, 5.101], [8.667, 7.204, 3.61], [9.078, 0.091, 2.204], [7.042, 5.71, 1.206], [6.674, 1.267, 0.895], [4.055, 2.486, 9.17], [4.678, 10.683, 2.432], [4.995, 6.844, 1.706], [5.437, 4.837, 6.098], [3.651, 1.351, 0.981], [7.101, 5.224, 9.48], [0.12, 0.9, 3.819], [4.642, 9.842, 5.132], [8.573, 7.713, 1.132], [6.443, 0.652, 3.916], [2.417, 7.989, 3.658], [1.206, 3.565, 2.449], [3.547, 8.461, 8.644], [7.503, 9.653, 5.037], [1.829, 10.6, 2.734], [10.818, 9.516, 3.645], [10.939, 11.095, 6.167], [2.257, 2.215, 7.234], [1.54, 2.293, 9.845], [6.492, 3.118, 2.856], [8.798, 2.636, 4.351], [10.491, 1.727, 8.396], [3.962, 11.085, 7.804], [1.711, 9.247, 5.997], [8.139, 4.556, 6.526], [5.85, 9.343, 7.623], [1.278, 11.104, 8.838], [0.28, 4.521, 11.219], [4.952, 4.204, 0.373], [6.545, 5.642, 3.73], [4.811, 5.721, 8.361], [9.783, 10.868, 9.721], [8.459, 3.327, 10.945], [6.579, 0.114, 9.616], [3.626, 7.322, 6.307], [0.031, 6.972, 0.962], [6.62, 7.004, 6.262], [9.697, 4.701, 2.102], [2.536, 4.95, 7.316], [3.791, 10.743, 10.35], [0.053, 6.365, 3.42], [6.202, 3.356, 7.824], [5.695, 7.977, 3.826], [3.815, 5.653, 3.693], [10.51, 9.448, 0.998], [10.346, 6.908, 6.129], [9.353, 9.249, 7.499], [2.318, 5.721, 1.504], [2.887, 6.175, 10.123], [10.754, 1.537, 0.805], [10.105, 5.356, 8.606], [8.134, 7.044, 8.04], [6.083, 8.797, 10.478], [3.978, 3.099, 2.757], [8.331, 0.569, 6.92], [1.224, 10.93, 0.228], [2.903, 8.57, 0.891], [4.303, 2.658, 5.703], [10.145, 7.862, 9.765], [0.438, 4.25, 5.547], [6.921, 9.225, 2.226], [1.061, 7.137, 8.1]]}}, "run_times": ["melt and quench on the learned potential PET-MAD-S 1.6 (with VASP's single points, to correct its pressure), 6 runs (98 to 101 atoms): 4,724 to 7,568 s each on 4 vCPUs (AMD EPYC, Intel Xeon).", "r²SCAN+rVV10 relaxation in VASP, 6 runs (98 to 101 atoms): 354 to 3,062 s each on 16 vCPUs (AMD EPYC, Intel Xeon).", "r²SCAN response to a field in VASP, 4 runs (98 to 101 atoms): 3,408 to 4,770 s each on 16 vCPUs (AMD EPYC).", "r²SCAN+rVV10 force constants in VASP, 4 runs (98 to 101 atoms): 729 to 1,323 s each on 16 vCPUs (AMD EPYC, Intel Xeon).", "r²SCAN+rVV10 elastic constants in VASP, 6 runs (98 to 101 atoms): 1,175 to 3,932 s each on 16 vCPUs (AMD EPYC, Intel Xeon).", "HSE06 levels in VASP, 4 runs (98 to 101 atoms): 340 to 676 s each on 16 vCPUs (AMD EPYC, Intel Xeon).", "r²SCAN optical spectrum in VASP, 4 runs (98 to 101 atoms): 776 to 1,699 s each on 16 vCPUs (AMD EPYC, Intel Xeon)."]}